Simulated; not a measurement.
{"formula": "RbAtF", "space_group": "I4/mmm", "property": "effective masses", "method": {"name": "r²SCAN+rVV10 without spin–orbit coupling or phonons, as the bare bands' conductivity masses, averaged over each edge's carriers at 300 K", "program": "The DFT code and BoltzTraP2 26.3.1", "known_error": "Without spin–orbit coupling, masses in compounds of Tl, Pb, Bi, Po or At can be far off, and in our tests on two lead chalcogenides were about four times the measured ones or more."}, "notes": ["A carrier's mass is the harmonic mean over directions.", "The distance to the next band is the least at one k-point, among the states within 0.1 eV of the edge.", "Spin–orbit coupling on its heavy atoms can change the masses markedly.", "Values are capped at 50 mₑ. A heavier mass is only rough, and the interpolation's noise can make it far too light.", "Coordinates of k are in the reciprocal axes of the conventional cell.", "The remaining notes are on the crystal's structure and ground state.", "Nearly all the compounds of At from which the hull is built are copies of like elements' compounds, so a missing competing phase is likelier than usual.", "Spin–orbit coupling, left out unless a result names it, is strong in At. In our r²SCAN tests it raised four astatides' formation energies by 0.2 eV per At atom, lowered KAtF₄'s by as much, and narrowed the astatides' gaps by up to 0.9 eV.", "The ground state's two gaps alone don't show whether spin–orbit coupling has inverted the bands.", "With spin–orbit coupling a gap in r²SCAN+rVV10 is usually too narrow, unless the bands are inverted, so it needn't be nearer the real one than the gap without."], "caution": "The crystal's structure or ground state is in some doubt; see the notes after the results.", "structure": {"cell": {"a": 4.174, "c": 21.387}, "sites": [["Rb", "4e", 0, 0, 0.1814], ["At", "4e", 0, 0, 0.4318], ["F", "4e", 0, 0, 0.3078]], "relaxed_in": "r²SCAN+rVV10", "starting_structure": "a guess, made by putting other elements into another crystal's structure, with its cell estimated from like compounds, by learned potentials and a fit to DFT's volumes"}, "values": {"electron_mass_mₑ": 0.72, "electron_masses_by_direction_mₑ": {"in the ab plane": 1.1, "along c": 0.43}, "electron_density_of_states_mass_mₑ": 0.74, "effective_density_of_conduction_states_at_300_K_per_cm3": 1.6e+19, "conduction_bottom_at": "zone-boundary point k = (0, 0, 1)", "distance_to_the_next_conduction_band_eV": 2.5, "hole_mass_mₑ": 0.87, "hole_masses_by_direction_mₑ": {"in the ab plane": 0.58, "along c": "over 50"}, "hole_density_of_states_mass_mₑ": 4.0, "effective_density_of_valence_states_at_300_K_per_cm3": 2e+20, "valence_top_at": "zone-boundary point k = (0.5, 0, 0.5)", "distance_to_the_next_valence_band_eV": 1.11}, "ground_state": {"method": "r²SCAN+rVV10", "program": "dft", "energy_above_hull_meV_per_atom": 52, "magnetic_order": "none"}, "notes_on_the_results": {"notes": ["Holes, whose edge lies at the zone-boundary point k = (0.5, 0, 0.5): 0.58 mₑ in the ab plane and 730 along c, with a harmonic mean of 0.87. Their density-of-states mass, with all bands and valleys, is 3.98 mₑ. At the edge's own wavevector, the next band lies 1.22 eV lower. Among the states within 0.1 eV of the edge, that vertical distance falls to about 1.11 eV.", "The remaining notes are on the crystal's structure and ground state.", "At its size, the gap in r²SCAN+rVV10 is typically 20 to 40% too narrow, by our tests, and can be under half the real one."]}, "run_times": {"this_property": ["r²SCAN+rVV10 single point with band energies, 2 runs (6 atoms, 64 k-points): 17 s (bands at 1 k-point) and 24 s (bands at 40 k-points) on 4 vCPUs (Intel Xeon).", "r²SCAN+rVV10 single point with band energies, 5 runs (6 atoms, 64 k-points): from 12 s (bands at 144 k-points) to 24 s (bands at 320 k-points) on 16 vCPUs (Intel Xeon), summing to 84 s.", "BoltzTraP2, band interpolation and Boltzmann transport (6 atoms, 3 bands, 651 irreducible k-points): 16 s on 4 vCPUs (Intel Xeon).", "Together these used 26 vCPU-minutes."]}}